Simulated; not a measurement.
{"formula": "Rb3Ta2AsS11", "space_group": "Cc", "property": "the gap and the moments in a hybrid functional", "method": {"name": "a hybrid functional, starting from the crystal as relaxed in r²SCAN+rVV10", "program": "dft", "settings": {"hybrid": "r2SCAN0"}, "run_in": "r²SCAN0", "as_run": ["The DFT code calculated the crystal as relaxed in r²SCAN+rVV10, with no atom moved, in r²SCAN0, which has 25% exact exchange at every range, with the rest of exchange and correlation from r²SCAN."], "in_general": "Bands and any moments are made self-consistent in the hybrid from the ground state's magnetic order, with atoms held and without spin–orbit coupling. The less a crystal screens, the more exact exchange it needs. In our tests against 125 nonmagnetic solids' measured gaps, HSE06 was mostly nearer where PBE0 gave under 5 eV, which averaged 0.5 too wide. PBE0 was nearer above. Beyond 6.5 eV both fell short. The DFT code gives the levels and the moments, and our own scripts find the band edges among them."}, "notes": ["The DFT code calculated the crystal as relaxed in r²SCAN+rVV10, with no atom moved, in r²SCAN0, which has 25% exact exchange at every range, with the rest of exchange and correlation from r²SCAN."], "structure": {"cell": {"a": 14.492, "b": 12.793, "c": 9.602, "beta": 99.45}, "sites": [["Rb", "4a", 0, 0.0655, 0], ["Rb", "4a", 0.1175, 0.4188, 0.7573], ["Rb", "4a", 0.2478, 0.0782, 0.6701], ["Ta", "4a", 0.1998, 0.2303, 0.2773], ["Ta", "4a", 0.3851, 0.2928, 0.091], ["As", "4a", 0.4656, 0.1568, 0.8296], ["S", "4a", 0.0317, 0.1672, 0.681], ["S", "4a", 0.0959, 0.3047, 0.074], ["S", "4a", 0.1177, 0.3424, 0.4293], ["S", "4a", 0.1328, 0.0826, 0.3308], ["S", "4a", 0.202, 0.2085, 0.0217], ["S", "4a", 0.2986, 0.4566, 0.0359], ["S", "4a", 0.3052, 0.4057, 0.2415], ["S", "4a", 0.332, 0.2509, 0.473], ["S", "4a", 0.3658, 0.1673, 0.3024], ["S", "4a", 0.3997, 0.3151, 0.8379], ["S", "4a", 0.4012, 0.1032, 0.0196]], "relaxed_in": "r²SCAN+rVV10", "starting_structure": "a measured one from the Crystallography Open Database"}, "values": {"band_gap_by_r²SCAN0_in_eV": 3.65}, "notes_on_the_results": {"notes": ["Band gap (r²SCAN0): 3.65 eV, indirect, from Γ to a point near k = (0.85, 0, −0.58). The least direct gap is 3.73 eV, at a point near k = (0.71, 0.02, 0.39). r²SCAN+rVV10's own gap is 2.10 eV, and its least direct gap is 2.18 eV. Here k is in the reciprocal axes of the conventional cell."]}, "run_times": {"this_calculation": ["r²SCAN0 single point with band energies (34 atoms, 12 k-points, bands at 5 k-points): 1.9 min on 32 vCPUs (Intel Xeon)."]}}